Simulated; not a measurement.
{"defect": "interstitial B", "place": "1.7 Å from the electrode's outer plane at interface 1", "stack": "amorphous SiO₂ between Mo(110) electrodes with 1.8 more O per nm²", "series": ["Interstitial B, in a stack of amorphous SiO₂ between Mo(110) electrodes with 1.8 more O per nm², by its depth", "Interstitials at interface 1, in a stack of amorphous SiO₂ between Mo(110) electrodes with 1.8 more O per nm², by the element", "Interstitial B at the interface, for amorphous SiO₂ between electrodes, by the electrode"], "model": "The clean cell has 210 atoms and an area of 112 Å², with sides of 10.3 and 10.9 Å. It repeats the electrode and the oxide with no vacuum, so it's a shorted capacitor with two interfaces, whose outer planes of metal are 19.5 Å apart. The electrode is 5 atomic planes of bcc Mo(110). It has r²SCAN's lattice. The oxide has 2 O atoms beyond its formula for each interface. The learned potential PET-MAD melted the oxide and cooled it over 19 ps to its bulk's density, with springs that kept the electrode whole, the silica fully bonded and the layers from mixing. r²SCAN took the lowest of 2 such stacks, tried 14 local disturbances on it (none of the last round lowered it by over 0.06 eV), and relaxed its atoms and period. It is one model, and a real interface has many structures. A barrier comes from a straight line through the oxide's inner potentials, extended towards the metal, though in a glass they can bend. ", "method": "Plane-wave PAW DFT, with waves that fade out about a cutoff of 510 eV and end at 561, a shifted 2×2×1 k-mesh and 0.2 eV of Gaussian smearing, extrapolated to none. The meta-GGA r²SCAN relaxed all the atoms. The screened hybrid HSE06, the meta-GGA LAK and the GGA PBEsol are single points on its structures. Each functional's last run had a search for lower electronic states, and a free spin unless a note says otherwise. A hybrid gives the oxide the widest gap of these, and is the least suited to the metal. The learned potential PET-MAD tried it in 14 voids of this region, and relaxed 26 more starts around the best. r²SCAN relaxed 3 of the resulting forms. Before r²SCAN's lowest form was chosen, another learned potential relaxed 64 distortions of the best so far, and r²SCAN relaxed 3 of the new forms that it gave. The lattice is the clean stack's. Every formation energy includes r²SCAN's step to a 4×4×1 mesh, which is −0.05 eV. The oxide's band edges are its bulk's in the same functional, lined up by the potential at its inner atoms. A glass's lie in the tails of its bands. The cell is neutral, so any charge on the defect comes from the electrodes, whose Fermi level sets it. Every value is for this cell's 8.9 × 10¹³ defects per cm², with no correction to a lone defect. Inside the oxide that density favours smaller charges, lowers a positive defect's levels and raises a negative one's. No value has vibrations or temperature.", "known_errors": "Against 10 measured barriers for electrons, in stacks with stoichiometric interfaces, HSE06 was 1.34 eV off on average (42% of their size), mostly too low. That failed our check, as it did no better between like cases than predicting no change. Against 8 measured barriers for electrons, in stacks with oxidised interfaces, HSE06 was 0.80 eV off on average (25% of their size), mostly too low. That failed our check, as it did no better between like cases than predicting no change. A defect's shift of the barrier had the measured sign in 9 of 9 cases in HSE06, as a median over sites, though 7 of those medians were under 0.1 eV. No formation energy or size of a shift was checked. Where this model's barriers differ from a real gate's, a defect inside the oxide can take another charge there, and its energy differs by about its charge times that. In r²SCAN, doubling the cell's area (at one k-point) lowered the formation energies of charged defects inside the oxide by 0.07 to 0.21 eV in HfO₂ (four cases, averaging 3.5% of their mean size) and by 0.4 to 0.5 eV in SiO₂ (three, 23%). It moved two in amorphous Al₂O₃ by −0.1 and +0.7 eV, the second of which had rebuilt the small cell's glass, and two at an interface by up to 0.06 eV. A harder search, from other random starts, agreed within 0.02 eV in 22 of 23 sampled cases, and lowered one O vacancy in a glass by 1.4 eV (23%). Both used only PET-MAD. Further starts from another learned potential lowered 5 of 50 cases by over 0.1 eV, by a median of 0.4 eV (19%) and up to 4.8, and the method says whether this case had those. No search annealed, so a lower form can still be missed, above all in a glass.", "notes": ["In r²SCAN the bonding also changed over 5 Å from the defect (Mo7–O154 and Mo11–O122), which is particular to this model, and the bands' shifts include that dipole.", "The barrier's shift is this form's, and not the defect's in general. In r²SCAN another form is 0.05 eV higher, and at this cell's density shifts it by −0.15 eV instead of −0.27."], "conventions": "A formation energy exchanges atoms with α-rhombohedral B. A solid element has its r²SCAN structure and no spin. Edges and peaks count from the Fermi level, and the near atoms' places from the defect, with z rising through the oxide from interface 1 to 2. The barrier runs from the Fermi level to the oxide's conduction edge. The bands' shift fades towards a far electrode because the two are shorted. The barrier's shift follows that of the bands back to the nearer interface, and a positive one raises the electrode's effective work function. A peak is one in the density of Kohn–Sham states on the oxide's atoms near the defect, between −5 and +2.8 eV, and isn't a charge transition level. An orbital of both spins that lay wholly on those atoms would count as two states.", "electron_barrier_of_the_clean_interface_eV": {"HSE06": 3.04, "LAK": 2.46, "r²SCAN": 2.7, "PBEsol": 2.35}, "shift_of_that_barrier_eV": {"HSE06": -0.28, "LAK": -0.28, "r²SCAN": -0.27, "PBEsol": -0.24}, "agreement_of_the_functionals": {"formation_energy": "the same sign in all, with a spread of 0.28 eV, or 49% of its mean size", "shift_of_the_barrier": "the same sign in all, with a spread of 0.04 eV, or 15% of its mean size"}, "relaxed_structure": {"r²SCAN": {"bonds_angstrom": {"B211": {"O182": 1.39, "O183": 1.4, "Mo68": 2.27, "Mo71": 2.44, "Mo65": 2.67}}, "new_bonds_between_host_atoms_angstrom": {"Mo7–O154": 2.28, "Mo11–O122": 2.55, "Mo76–O193": 2.4}, "broken_bonds_angstrom": {"Mo69–O183": 3.64, "Mo78–O165": 2.79}, "largest_move_of_a_host_atom_angstrom": {"within 5 Å": 1.2, "beyond": 0.61}, "near_atoms_angstrom": {"B211": [0.0, 0.0, 0.0], "O182": [1.06, 0.66, 0.62], "O183": [-0.88, -0.8, 0.73], "Mo68": [-0.85, -1.11, -1.79], "Mo71": [1.45, 0.97, -1.71], "Mo65": [-1.07, 1.67, -1.78], "Si161": [-1.36, -2.41, 0.47], "Si85": [1.82, 0.73, 2.07], "Mo75": [1.82, -1.74, -1.76], "O118": [0.68, 0.97, 3.18], "O158": [2.72, -0.64, 2.22], "O190": [-0.54, -3.19, 1.68], "O201": [-1.71, 2.13, 2.47], "O207": [3.45, -1.36, -0.22], "Mo51": [0.35, -0.09, -3.92], "Mo69": [-3.5, -0.4, -1.77], "O173": [2.78, 2.02, 2.0]}}}, "other_minima_without_the_electronic_search": {"r²SCAN": [{"eV_higher": 0.05, "bonded_to": "two Mo and two O"}, {"eV_higher": 0.16, "bonded_to": "three Mo and one O"}, {"eV_higher": 0.34, "bonded_to": "four Mo and one O"}]}, "electrons": {"HSE06": {"oxide_edges_nearest_the_defect_in_the_clean_stack_eV": {"valence": -4.43, "conduction": 3.04}, "those_edges_as_the_layer_of_defects_shifts_them_eV": {"valence": -4.65, "conduction": 2.82}, "peaks_that_it_adds_in_that_gap": "none found", "bader_electrons_gained_by_the_electrode": 0.62, "bader_charges": {"B211": 1.22, "O182": -1.67, "O183": -1.63, "Mo68": 0.14, "Mo71": 0.24, "Mo65": 0.05}, "their_changes_from_the_clean_stack": {"O182": -0.21, "O183": -0.17, "Mo68": -0.13, "Mo71": -0.19, "Mo65": -0.02}, "spin_on_the_near_atoms_muB": 0.0, "shift_of_the_oxide's_bands_eV_by_distance_from_that_interface": {"4 Å": -0.22, "7 Å": -0.18, "10 Å": -0.15, "13 Å": -0.11, "16 Å": -0.04}}, "LAK": {"oxide_edges_nearest_the_defect_in_the_clean_stack_eV": {"valence": -3.76, "conduction": 2.46}, "those_edges_as_the_layer_of_defects_shifts_them_eV": {"valence": -3.98, "conduction": 2.24}, "peaks_that_it_adds_in_that_gap": "none found", "bader_electrons_gained_by_the_electrode": 0.54, "bader_charges": {"B211": 1.16, "O182": -1.69, "O183": -1.64, "Mo68": 0.18, "Mo71": 0.25, "Mo65": 0.07}, "their_changes_from_the_clean_stack": {"O182": -0.2, "O183": -0.17, "Mo68": -0.1, "Mo71": -0.18, "Mo65": 0.02}, "spin_on_the_near_atoms_muB": 0.0, "shift_of_the_oxide's_bands_eV_by_distance_from_that_interface": {"4 Å": -0.21, "7 Å": -0.19, "10 Å": -0.15, "13 Å": -0.11, "16 Å": -0.05}}, "r²SCAN": {"oxide_edges_nearest_the_defect_in_the_clean_stack_eV": {"valence": -3.66, "conduction": 2.7}, "those_edges_as_the_layer_of_defects_shifts_them_eV": {"valence": -3.87, "conduction": 2.5}, "peaks_that_it_adds_in_that_gap": "none found", "bader_electrons_gained_by_the_electrode": 0.58, "bader_charges": {"B211": 1.21, "O182": -1.68, "O183": -1.62, "Mo68": 0.15, "Mo71": 0.24, "Mo65": 0.06}, "their_changes_from_the_clean_stack": {"O182": -0.22, "O183": -0.18, "Mo68": -0.12, "Mo71": -0.2, "Mo65": -0.01}, "spin_on_the_near_atoms_muB": 0.0, "shift_of_the_oxide's_bands_eV_by_distance_from_that_interface": {"4 Å": -0.21, "7 Å": -0.18, "10 Å": -0.15, "13 Å": -0.1, "16 Å": -0.04}}, "PBEsol": {"oxide_edges_nearest_the_defect_in_the_clean_stack_eV": {"valence": -3.28, "conduction": 2.35}, "those_edges_as_the_layer_of_defects_shifts_them_eV": {"valence": -3.47, "conduction": 2.16}, "peaks_that_it_adds_in_that_gap": "none found", "bader_electrons_gained_by_the_electrode": 0.58, "bader_charges": {"B211": 1.21, "O182": -1.63, "O183": -1.57, "Mo68": 0.13, "Mo71": 0.23, "Mo65": 0.05}, "their_changes_from_the_clean_stack": {"O182": -0.23, "O183": -0.19, "Mo68": -0.12, "Mo71": -0.19, "Mo65": -0.03}, "spin_on_the_near_atoms_muB": 0.0, "shift_of_the_oxide's_bands_eV_by_distance_from_that_interface": {"4 Å": -0.19, "7 Å": -0.16, "10 Å": -0.13, "13 Å": -0.09, "16 Å": -0.04}}}, "run_times": ["survey of an interstitial's places with the learned potential PET-MAD (211 atoms): 177 s on 16 vCPUs (AMD EPYC).", "search of the defect's forms with the learned potential PET-MAD (211 atoms): 305 s on 16 vCPUs (Intel Xeon).", "relaxation with r²SCAN, 7 runs (210 to 211 atoms): 91 to 907 s each on 16 vCPUs (AMD EPYC, AMD EPYC 9755).", "single point with r²SCAN, 4 runs (210 to 211 atoms): 262 to 1,678 s each on 16 vCPUs (AMD EPYC, AMD EPYC 9755).", "relaxations with a learned potential, and not DFT (211 atoms): 11 s on one shared H100.", "relaxation with r²SCAN (210 atoms): 20 s on one H100.", "single point with HSE06 (210 atoms): 191 s on one H200.", "single point with HSE06 (211 atoms): 204 s on one H100.", "single point with LAK, 2 runs (210 to 211 atoms): 1,260 to 2,438 s each on 16 vCPUs (AMD EPYC, Intel Xeon 6975P-C).", "single point with PBEsol, 2 runs (210 to 211 atoms): 340 to 1,275 s each on 16 vCPUs (AMD EPYC, AMD EPYC 9755)."]}